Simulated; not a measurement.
{"formula": "CdPuCl6", "space_group": "C2/m", "property": "relaxed structure and formation energy", "method": {"name": "r²SCAN+rVV10", "program": "dft", "known_error": "On compounds of Pa to Cm in our tests, with or without rVV10, it missed over 50 measured formation enthalpies by 0.07 to 0.08 eV per atom and 147 volumes by 2.2% on average."}, "notes": ["A learned potential took the relaxation's first steps, and DFT finished it. No distortion of lower symmetry was looked for, except any that an order of spins or orbitals brings, so the crystal may be unstable against one.", "The values with spin–orbit coupling rest on a further run, with no atom moved and the spins started along c. All the others leave it out. With Pa to Cm we haven't tested the coupling's effect on the formation energy against measurement, and it can differ much between functionals and between programs.", "The hull is built from a list of measured and predicted phases of these elements, in the same method. Most of those were relaxed by a learned potential and then loosely by DFT, which in a few left the potential's cell as it was.", "In our tests the cohesive energies of Th to Cm missed by up to 1 eV per atom.", "The density takes Pu's mass number as 244.", "A label such as Cl1 counts that element's sites, in the structure's order.", "Our list of phases has no other structure of this formula, so none was compared.", "A partly filled 5f shell has several states in r²SCAN, and a calculation can end in one that is up to 0.1 eV per atom above the lowest, with another gap and another ranking of the magnetic orders.", "The moments on plutonium are the spins alone, without the orbital moment, which opposes the spin and is usually as large or larger. The real moments on plutonium, and their order, may be quite different, or they may vanish.", "Plutonium has no stable isotope, so this crystal is radioactive.", "r²SCAN+rVV10 can choose the wrong magnetic order, or give one to a crystal that really has none."], "caution": "Some of these results are doubtful; see the notes after them.", "structure": {"cell": {"a": 6.504, "b": 10.872, "c": 6.504, "beta": 107.42}, "sites": [["Cd", "2a", 0, 0, 0], ["Pu", "2d", 0, 0.5, 0.5], ["Cl", "4i", 0.2521, 0, 0.7441], ["Cl", "8j", 0.2499, 0.3373, 0.7527]], "relaxed_in": "r²SCAN+rVV10", "before_relaxation": {"source": "a calculated one from the Alexandria database", "space_group": "C2/m", "cell": {"a": 6.583, "b": 12.368, "c": 6.575, "beta": 108.16}, "sites": [["Cd", "2a", 0, 0, 0], ["Pu", "2d", 0, 0.5, 0.5], ["Cl", "4i", 0.2588, 0, 0.7408], ["Cl", "8j", 0.2498, 0.355, 0.7501]]}}, "values": {"formation_energy_eV_per_atom": -1.833, "energy_above_hull_meV_per_atom": 47, "cohesive_energy_eV_per_atom": 3.45, "band_gap_eV": 1.11, "gap_is_direct": false, "least_direct_gap_eV": 1.21, "density_g_per_cm3": 4.31, "volume_Å3_per_atom": 27.43, "magnetic_order": "ferromagnetic", "kind_of_order_is_decided_in_this_method": false, "net_moment_μB_per_formula_unit": 4.0, "formation_energy_with_spin_orbit_eV_per_atom": -1.847, "band_gap_with_spin_orbit_eV": 1.14, "dimensions_of_bonding": 2, "is_polar": false, "nearest_neighbours_Å": {"Pu–Cl": 2.58, "Cd–Cl": 2.61}, "neighbours": {"Cd": "6 Cl (4 at 2.61 and 2 at 2.66 Å) [CdCl₆ octahedron, angles 85 to 95°]", "Pu": "6 Cl (2 at 2.58 and 4 at 2.62 Å) [PuCl₆ octahedron, angles 85 to 95°]", "Cl1": "1 Pu at 2.58 Å and 1 Cd at 2.66 Å", "Cl2": "1 Cd at 2.61 Å and 1 Pu at 2.62 Å"}, "shortest_distances_of_other_pairs_Å": {"Cd–Pu": 3.85}, "lowest_mixture_of_other_formulas": [{"formula": "PuCl4", "space_group": "C2/c", "share_of_atoms": 0.625, "formation_energy_eV_per_atom": -2.151, "structure_is_by_analogy": true}, {"formula": "CdCl2", "space_group": "R-3m", "share_of_atoms": 0.375, "formation_energy_eV_per_atom": -1.429, "structure_is_from": "the Materials Project"}], "energy_above_that_mixture_meV_per_atom": 47}, "notes_on_the_results": {"notes": ["The lowest orders that were compared lie within 1 meV per magnetic atom of each other, so in this method the crystal would order only below about 10 K, if at all, unless other pairs of spins couple more strongly.", "Through its 6 Cl, Cd shares edges with 2 Pu, and corners with 2 Pu. Through its 6 Cl, Pu shares edges with 2 Cd, and corners with 2 Cd.", "The strongest bonds, judged by their lengths, form layers, and the shortest contact between those is Cl–Cl at 3.67 Å.", "The formation energy is relative to hcp Cd, distorted δ-Pu (not its usual form, antiferromagnetic in r²SCAN+rVV10, unlike the real metal) and Cl₂ molecules.", "The magnetic order is undecided, since the lowest states are too close to rank with confidence.", "The band gap is indirect, from the zone-boundary point k = (0, 0, 0.5) to a point near k = (0.46, 0, −0.54). Both edges of the gap belong to the majority spin. The least direct gap within one spin lies at the zone-boundary point k = (0, 0, 0.5). r²SCAN puts the filled 5f levels of plutonium too high and the empty ones too low, so the real gap may be much wider than r²SCAN's, as it was by 1.5 to 2 eV in our tests of three dioxides. Here k is in the reciprocal axes of the conventional cell."]}, "run_times": {"relaxation_and_ground_state": ["The learned potential PET-OMat, first guess at the structure, which DFT may not use (8 atoms): 6 s on 4 vCPUs (AMD EPYC).", "r²SCAN+rVV10 single point, 12 runs (spin-polarised): from 26 s (8 atoms, 36 k-points, light settings) to 68 s (16 atoms, 15 k-points, light settings) on 4 vCPUs (Intel Xeon), summing to 9.1 min.", "r²SCAN+rVV10 single point, 6 runs (spin-polarised, light settings): from 9 s (8 atoms, 96 k-points) to 33 s (16 atoms, 18 k-points) on 16 vCPUs, summing to 2.4 min.", "r²SCAN+rVV10 relaxation, 6 runs (spin-polarised): from 58 s (8 atoms, 45 k-points, 4 steps) to 2.9 min (16 atoms, 96 k-points, 2 steps) on 16 vCPUs (Intel Xeon), summing to 12 min.", "r²SCAN+rVV10 single point with band energies, 2 runs (8 atoms, 192 k-points, spin-polarised): 37 s (bands at 16 k-points) and 53 s (bands at 84 k-points) on 16 vCPUs (Intel Xeon).", "r²SCAN+rVV10 single point with band energies (8 atoms, 3×3×3 k-mesh, bands at 12 k-points, spin-polarised): 84 s on 4 vCPUs (Intel Xeon).", "r²SCAN+rVV10+SOC single point with band energies (8 atoms, 3×3×3 k-mesh, bands at 12 k-points): 1.8 min on 16 vCPUs (Intel Xeon).", "Together these used 5.3 vCPU-hours."]}}